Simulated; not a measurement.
{"formula": "KCaAsCl6", "space_group": "P312", "property": "orbital make-up of the electronic states", "method": {"name": "r²SCAN+rVV10, with Löwdin's projections of the states", "program": "our DFT code", "known_error": "In our tests on 61 crystals, our DFT code and VASP agreed within 0.05 eV on a centre and 1 point on a share nine times in ten, but another choice of orbitals often changes a share by 10 to 60% of itself, and typically moves a centre by 0.1 eV, or by 0.3 for an early metal's d and 0.7 for a metal's p."}, "notes": ["Our DFT code projects the states on free atoms' orbitals, made orthogonal by Löwdin's method, and our own script averages over energy, so counts and shares are approximate.", "A shell's centre is the mean energy of the middle 80% of its filled states, over all its element's atoms, and its marks are the means around their 10% and 90% points. Its count includes its share of the bonds, so a formally empty shell has one too.", "Energies are from the valence-band top, and states are counted down to −17 eV. A shell may have gaps between its marks, so its centre is a mean and needn't be a level. Weight in a distant band can pull a mark far out, and the centre too.", "The shares of the highest filled and the lowest empty state are means over any states that are degenerate with them. Those within 0.3 eV can differ, since a flatter band nearby can outweigh that state.", "The rest of the states lies in shells that aren't named, such as most elements' outer s, or in no orbital, as between the atoms. Most metals' empty p shells aren't projected on, so their neighbours' counts and shares take in part of that weight.", "The empty d shell of Ca is projected on for the shares, and not for the counts.", "The d shell of Ca is wide enough to take in part of the neighbours' states, so its weight in the filled states can be too high.", "The remaining notes are on the crystal's structure and ground state.", "The gap of a halide in r²SCAN+rVV10 is typically 25 to 35% too narrow, by our tests."], "structure": {"cell": {"a": 6.813, "c": 6.519}, "sites": [["K", "1a", 0, 0, 0], ["Ca", "1d", "1/3", "2/3", 0.5], ["As", "1f", "2/3", "1/3", 0.5], ["Cl", "6l", 0.3795, 0.0238, 0.7243]], "relaxed_in": "r²SCAN+rVV10", "starting_structure": "a calculated one from the Alexandria database"}, "values": {"filled_shells": {"K 3p": {"electrons_per_atom": 6.0, "centre_eV": -11.67, "lower_mark_eV": -11.7, "upper_mark_eV": -11.6}, "As 4s": {"electrons_per_atom": 2.0, "centre_eV": -8.83, "lower_mark_eV": -14.9, "upper_mark_eV": -0.1}, "As 4p": {"electrons_per_atom": 2.2, "centre_eV": null, "lower_mark_eV": null, "upper_mark_eV": -3.9}, "Cl 3p": {"electrons_per_atom": 5.5, "centre_eV": -1.8, "lower_mark_eV": -3.6, "upper_mark_eV": -0.9}}, "shares_within_0.3_eV_of_the_valence_band_top_percent": {"Cl 3p": 77, "As 4s": 19, "Ca 3d": 2, "the rest": 1}, "shares_within_0.3_eV_of_the_conduction_band_bottom_percent": {"As 4p": 57, "Cl 3p": 28, "Ca 3d": 3, "the rest": 13}, "shares_of_the_highest_filled_state_percent": {"Cl 3p": 76, "As 4s": 20, "Ca 3d": 3, "the rest": 2}, "shares_of_the_lowest_empty_state_percent": {"As 4p": 57, "Cl 3p": 26, "Ca 3d": 4, "the rest": 13}}, "ground_state": {"method": "r²SCAN+rVV10", "program": "our DFT code", "energy_above_hull_meV_per_atom": 62, "magnetic_order": "none"}, "notes_on_the_results": {"notes": ["Part of As 4p lies far down, among the s bands, which pull its lower mark down to −14.2 eV, and can pull its centre too, which comes out at −5.02 eV, so neither is given as a value.", "The highest energy at which K 3p holds most of the states is −11.61 eV, and the next band begins 2.00 eV above that."]}, "run_times": {"this_property": ["Our DFT code, r²SCAN+rVV10 single point with density of states, 2 runs (9 atoms, 100 k-points, 900-point k-mesh for the density of states): 18 to 31 s each on 16 vCPUs.", "Of these, the runs added for the analysis of the shells (methods run: r²SCAN+rVV10) used 8.3 vCPU-minutes.", "Of these, the runs added for the analysis of the band edges (methods run: r²SCAN+rVV10) used 4.8 vCPU-minutes.", "A calculation may also rest on runs that weren't added for it."]}}